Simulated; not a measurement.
{"formula": "VSn2", "space_group": "I4/mcm", "property": "orbital make-up of the electronic states", "method": {"name": "r²SCAN, with Löwdin's projections of the states", "program": "our DFT code", "known_error": "In our tests on 61 crystals, our DFT code and VASP agreed within 0.05 eV on a centre and 1 point on a share nine times in ten, but another choice of orbitals often changes a share by 10 to 60% of itself, and typically moves a centre by 0.1 eV, or by 0.3 for an early metal's d and 0.7 for a metal's p."}, "notes": ["Our DFT code projects the states on free atoms' orbitals, made orthogonal by Löwdin's method, and our own script averages over energy, so counts and shares are approximate.", "A shell's centre is the mean energy of the middle 80% of its filled states, over all its element's atoms, and its marks are the means around their 10% and 90% points. Its count includes its share of the bonds, so a formally empty shell has one too.", "Energies are from the Fermi level, and states are counted down to −17 eV. A shell may have gaps between its marks, so its centre is a mean and needn't be a level. Weight in a distant band can pull a mark far out, and the centre too.", "Densities of states are of both spins, and are converged to about 5%, except beside narrow peaks and in dips. Those at the Fermi level are averaged over about 0.1 eV, so beside a steep edge they take in its tail.", "The rest of the states lies in shells that aren't named, such as most elements' outer s, or in no orbital, as between the atoms. Most metals' empty p shells aren't projected on, so their neighbours' counts and shares take in part of that weight.", "These states are calculated without spin–orbit coupling, which would split Sn 5p.", "The remaining notes are on the crystal's structure and ground state.", "r²SCAN puts grey tin, the reference for Sn, about 0.1 eV per atom too far below white tin, the metal (against the real difference in Mehl et al., arXiv:2010.07168). So a metal's formation energy can be about 0.1 eV too high for each Sn atom, as our fit to measured intermetallics also finds, with a wide scatter. That changes its energy above the hull only where elemental Sn is a competing phase.", "r²SCAN can give a metal moments that are too large, or that the real one lacks, and can choose the wrong order.", "r²SCAN's large moments on V made several metals' volumes over 5% too large in our tests."], "values": {"filled_shells": {"V 3d": {"electrons_per_atom": 4.0, "centre_eV": -1.47, "lower_mark_eV": -3.7, "upper_mark_eV": -0.4}, "Sn 5s": {"electrons_per_atom": 1.5, "centre_eV": -7.01, "lower_mark_eV": -9.9, "upper_mark_eV": -2.8}, "Sn 5p": {"electrons_per_atom": 2.6, "centre_eV": -3.04, "lower_mark_eV": -7.9, "upper_mark_eV": -0.7}}, "states_at_the_fermi_level_per_eV_per_atom": 0.32, "mean_states_per_eV_per_atom_in_ranges_from_the_fermi_level": {"−1.5 to 0 eV": 0.86, "−0.3 to 0 eV": 0.47, "0 to 0.3 eV": 0.31, "0 to 1.5 eV": 0.51}, "shares_at_the_fermi_level_percent": {"V 3d": 46, "Sn 5p": 41, "Sn 5s": 8, "the rest": 5}, "states_at_the_fermi_level_per_eV_per_atom_of_its_element": {"V 3d": 0.44, "Sn 5s": 0.037, "Sn 5p": 0.2}}, "structure": {"cell": {"a": 6.774, "c": 5.473}, "sites": [["V", "4a", 0, 0, 0.25], ["Sn", "8h", 0.1624, 0.6624, 0]], "relaxed_in": "r²SCAN", "starting_structure": "a calculated one from the Alexandria database"}, "ground_state": {"method": "r²SCAN", "program": "our DFT code", "energy_above_hull_meV_per_atom": 4, "magnetic_order": "antiferromagnetic"}, "notes_on_the_results": {"notes": ["Within 1.5 eV of the Fermi level the density of states, per eV and atom and averaged over about 0.1 eV, is highest (1.28) at −1.20 eV. It stays above half of that from −2.38 to −0.23 eV, which reaches beyond those 1.5 eV. Within 1.5 eV of the Fermi level it is lowest (0.30) at +0.10 eV."]}, "run_times": {"this_property": ["Our DFT code, r²SCAN single point with density of states (12 atoms, 252 k-points, 1,200-point k-mesh for the density of states, spin-polarised): 35 s on 16 vCPUs (AMD EPYC)."]}}